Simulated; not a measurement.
{"formula": "NiCo5Se8", "space_group": "F-43m", "property": "magnetic ground state among collinear orders", "method": {"name": "r²SCAN", "program": "dft", "known_error": "On metals of V to Ni other than oxides and halides in our tests, it told rightly whether a magnet has a net moment or is an antiferromagnet in 82 of 96, made strong magnets' net moments 14% too large on average, and gave moments to 13 of 22 that have no magnetic order. Its competing phases and elements may have used any of our builds. Put on one zero, their energies agreed within 0.13 meV per atom in nine of ten, but about one magnetic run in fifty ended in another state."}, "notes": ["The moments are spins alone, and a site's is that within a sphere whose radius is about 0.4 of its atom's shortest bond.", "A label such as Co1 counts that element's sites, in the structure's order.", "The polarisation is averaged over about 0.1 eV.", "Moments that are too large can reverse the polarisation's sign, as they do in iron.", "In our tests r²SCAN made most magnetic metals' net moments too large, a few by over half. A weak moment can be several times too large, and even a large one may not be real.", "Without a U, r²SCAN can turn an insulating sulfide or selenide with moments into a metal, as r²SCAN did GaV₄S₈ in our tests, though most such metals had no gap in HSE06 either."], "caution": "Some of these results are doubtful; see the notes after them.", "structure": {"cell": {"a": 9.9}, "sites": [["Ni", "4a", 0, 0, 0], ["Co", "4c", 0.25, 0.25, 0.25], ["Co", "16e", 0.6256, 0.6256, 0.6256], ["Se", "16e", 0.3858, 0.3858, 0.3858], ["Se", "16e", 0.8652, 0.8652, 0.8652]], "relaxed_in": "r²SCAN", "starting_structure": "a calculated one from the Alexandria database"}, "values": {"magnetic_order": "ferrimagnetic", "kind_of_order_is_decided_in_this_method": true, "net_moment_μB_per_formula_unit": 1.05, "magnetisation_T": 0.05, "site_moments_μB": {"Ni": -0.59, "Co1": 1.84, "Se1": -0.04, "Se2": -0.04}, "spin_polarisation_at_fermi_level_percent": 64, "list_of_orders": [{"order": "parallel spins on Co1 with Ni opposed", "energy_meV_per_magnetic_atom": 0}, {"order": "spins opposed in 1/4 of the Co1–Co1 pairs at 7.00 Å", "energy_meV_per_magnetic_atom": 22}, {"order": "spins opposed in half of the Co1–Co1 pairs at 7.00 Å", "energy_meV_per_magnetic_atom": 37}, {"order": "spins opposed in 2/3 of the Co1–Co1 pairs at 7.00 Å (no moment on Ni)", "energy_meV_per_magnetic_atom": 39}]}, "ground_state": {"method": "r²SCAN", "program": "dft", "energy_above_hull_meV_per_atom": 8}, "notes_on_the_results": {"notes": ["By their coarse meshes of k-points, the list's energies can be several meV off.", "Spins are opposed in all of the Co1–Ni pairs at 4.29 Å.", "This is the lowest state found from 35 collinear starts. The list's distances and energies, per magnetic atom, are from rougher runs with fewer k-points, on the structure relaxed from parallel spins. With the two compared states relaxed and with the full k-points, the best other state of short period whose large spins aren't parallel (spins opposed in half of the pairs at 7.00 Å) lies 38 meV per magnetic atom higher. An order that turns over less often, as with two layers up and two down, or unevenly, as with one spin in four, lies closer to parallel spins, at +22 meV per magnetic atom with the full k-points, but isn't counted as the best other state. The list leaves out the state without moments, which lies at +288. The atoms that count as magnetic here are all of the Ni and 1/5 of the Co.", "The minority spin has a gap of 0.25 eV, with the Fermi level within 0.05 eV of its lower edge."]}}